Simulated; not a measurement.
{"formula": "Ti2Cr", "space_group": "Cmcm", "property": "magnetocrystalline anisotropy and orbital moments", "method": {"name": "r²SCAN with spin–orbit coupling, in the projected form, by second variation, summed by tetrahedra", "program": "dft", "known_error": "On 20 ferromagnetic metals in our tests, given their measured structures and orders, it had the measured easy direction for 16 and the anisotropy constant within a factor of two for 10, but another order can reverse its sign. r²SCAN has no unique form for spins that can tilt. On 60 random magnets with small cells, in the DFT code but with smearing, older PAW data and coarser k-meshes, the spin–orbit part in its multicollinear form, which we trust less, differed from the projected form's by a median of 21%, and had the other sign for 6. In the projected form, second variation came within 10% of self-consistent runs for 56 of the 58 of those that had both."}, "notes": ["These values belong to the calculated collinear order, which may well not be the real one, and another order would have others.", "The anisotropy is for 0 K, and includes the dipolar energy. We haven't tested the orbital moments against measurements.", "An element's sites are numbered as they come in the structure.", "The remaining notes are on the crystal's structure and ground state.", "r²SCAN puts the magnetic metals Cr, Fe and Co too low in energy beside many of their compounds, so one that has been made can seem unstable, most of all where that element is among its competing phases.", "r²SCAN can give a metal moments that are too large, or that the real one lacks, and can choose the wrong order.", "r²SCAN's large moments on Cr made several metals' volumes over 5% too large in our tests."], "caution": "The crystal's structure or ground state is in some doubt; see the notes after the results.", "values": {"anisotropy_constant_MJ_per_m3": 0.12, "anisotropy_energy_meV_per_magnetic_atom": 0.037, "easy_axis": "[410]", "hard_axis": "[1 −0.21 0]", "direction_is_clear_of_the_k_point_error": true, "orbital_moments_μB": {"spins along [410]": {"Ti1": -0.002, "Ti2": -0.011, "Cr": -0.016}, "spins along c": {"Ti1": -0.002, "Ti2": -0.011, "Cr": -0.016}}}, "structure": {"cell": {"a": 3.19, "b": 13.687, "c": 4.512}, "sites": [["Ti", "4c", 0, 0.086, 0.25], ["Ti", "4c", 0, 0.7509, 0.25], ["Cr", "4c", 0, 0.4206, 0.25]], "relaxed_in": "r²SCAN", "starting_structure": "a calculated one from the Open Quantum Materials Database"}, "ground_state": {"method": "r²SCAN", "program": "dft", "energy_above_hull_meV_per_atom": 78, "magnetic_order": "antiferromagnetic"}, "notes_on_the_results": {"notes": ["In the calculated order, spins are opposed in all of the Cr–Cr pairs at 3.13 Å and in all at 3.19 Å. The real crystal's pattern can be another.", "Spin–orbit coupling is added to the collinear state by second variation. In r²SCAN the spin moments within atomic spheres are Ti1 ±0.09, Ti2 ±0.81, Cr ±3.23 μB. The magnetic atoms are taken to be those of Cr.", "The easiest direction is [410]. Spins along c cost 0.0373 meV per magnetic atom more, and along [1 −0.21 0], the hardest, 0.0389. The barrier between the first two is K = 0.121 MJ/m³, to within about 0.003 from the k-points and how they are summed. The order has less symmetry than the crystal, and this is for the domain whose spins are reversed by the shortest step along [1 −1 0] and kept by that along [110].", "In meV per magnetic atom, the energy along c less that along [410] is made of +0.0249 from spin–orbit coupling in second variation with smearing, −0.0008 from removing the smearing and +0.0131 from the dipolar fields between the atoms (without a sample's shape). Half the change in each element's spin–orbit energy is Ti +0.0142, Cr +0.0108. That splits what two elements cause together equally between them, and would add up to the first part if second order were exact.", "Orbital moments are means over a site's atoms, projected on orthogonalised (Löwdin) atomic orbitals, in second variation, and positive where parallel to the atom's spin.", "The dipolar part is summed over the spin density of the run without spin–orbit coupling. It leaves out each atom's field on itself, taking an atom to be all the points that lie nearest to it. With touching spheres as the atoms, it would be +0.0148 meV per magnetic atom, in place of +0.0131.", "In its projected form, r²SCAN sees the spin density only along the direction that is being tested, so a tilt of the spins away from that direction has no exchange field.", "The finest k-mesh has 1,536 points. The directions' energies are summed on it by tetrahedra, which have no smearing but converge more slowly with the k-mesh. The density, the spin and orbital moments and the elements' shares have a Gaussian smearing of 0.1 eV. The PAW data and the cutoff, of 528 eV, are the defaults of the DFT code.", "The remaining notes are on the crystal's structure and ground state.", "In its magnetic order, a distortion strains the crystal by up to 0.5% and shifts atoms by up to 0.04 Å, which is averaged out in the structure that is given."]}, "run_times": {"this_property": ["r²SCAN single point (12 atoms, 192 k-points, spin-polarised): 34 s on 8 vCPUs (Intel Xeon).", "NumPy and SciPy, dipolar sum over the spin density: 6 s on 8 vCPUs (Intel Xeon).", "r²SCAN single point with force-theorem magnetic anisotropy, continued from the converged state (12 atoms, 192 k-points, 1,536-point k-mesh for the non-self-consistent bands, spin-polarised): 9.7 min on 8 vCPUs (Intel Xeon).", "Together these used 83 vCPU-minutes."]}}